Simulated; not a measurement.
{"formula": "Zn3BeTe4", "space_group": "I-42m", "property": "spin–orbit splittings at the band edges", "method": {"name": "r²SCAN with spin–orbit coupling", "program": "dft", "known_error": "In our tests on 11 semiconductors with no atom heavier than tellurium, r²SCAN's split-off energies were typically 5% under the measured ones (in Carrier and Wei, arXiv:cond-mat/0403409), while its gaps are usually too narrow, and its spin splittings have had only one test against measurement (Sakano et al., arXiv:1205.3005)."}, "notes": ["The bands, and so the gap, were made self-consistent with spin–orbit coupling, with no atom moved.", "Coordinates of k are in the reciprocal axes of the conventional cell.", "The remaining notes are on the crystal's structure and ground state.", "The gap in r²SCAN+rVV10 is typically 20 to 30% too narrow, by our tests.", "With spin–orbit coupling a gap in r²SCAN+rVV10 is usually too narrow, so it needn't be nearer the real one than the gap without."], "values": {"r²SCAN_gap_without_the_coupling_eV": 2.32, "r²SCAN_gap_with_the_coupling_eV": 2.04, "valence_top_at": "Γ", "conduction_bottom_at": "near k = (0.51, 0.49, 0)", "valence_split_off_energy_eV": 0.88, "valence_spin_splitting_meV": 0, "valence_spin_splitting_coefficient_α_eV_Å": "under 0.05", "conduction_spin_splitting_meV": 8, "conduction_spin_splitting_coefficient_α_eV_Å": 0.25}, "structure": {"cell": {"a": 5.972, "c": 11.918}, "sites": [["Zn", "2a", 0, 0, 0], ["Zn", "4d", 0, 0.5, 0.25], ["Be", "2b", 0, 0, 0.5], ["Te", "8i", 0.2368, 0.2368, 0.3802]], "relaxed_in": "r²SCAN+rVV10", "starting_structure": "a calculated one from the Alexandria database"}, "ground_state": {"method": "r²SCAN+rVV10", "program": "dft", "energy_above_hull_meV_per_atom": 6, "magnetic_order": "none"}, "notes_on_the_results": {"notes": ["Without the coupling, the valence edge at Γ has three levels within 36 meV. With it, the second pair of levels there lies 24 meV lower than the first, and the third 894 meV lower. That fits one threefold level which the crystal field has split, with a split-off energy of 881 meV, though the levels' orbitals weren't examined.", "Without the coupling, the conduction edge isn't a threefold level that lies clear of the other bands, so it gets no split-off energy.", "Spins at the valence edge: the band's two branches lie within 1 meV of each other. Near Γ they have no splitting that is linear in k, or one with a coefficient under 0.05 eV Å.", "Spins at the conduction edge: the band's two branches lie 7.6 meV apart. The edge lies 0.015 Å⁻¹ from the zone-boundary point k = (0.5, 0.5, 0), where time reversal makes them meet, and 1.5 meV lower than the band there. Near that point they part by 2αk, with a linear coefficient α of 0.25 eV Å across [0 0 1] and next to nothing along it. The spins circle round the point at right angles to k, in Rashba's pattern. Their component along any one axis makes up at most 50% of their squared length, with each direction of k weighted by its splitting squared. By the same measure, Rashba's pattern makes up 100%."]}, "run_times": {"this_property": ["r²SCAN single point, 2 runs (8 atoms): 8 s (200 k-points) and 13 s (75 k-points) on 4 vCPUs.", "r²SCAN single point with band energies, 2 runs (8 atoms, 75 k-points): 8 s (bands at 25 k-points) and 21 s (bands at 49 k-points) on 4 vCPUs.", "r²SCAN+SOC single point with band energies (8 atoms, 75 k-points, with a search for the band edges over many further k-points): 23 s on 16 vCPUs (AMD EPYC).", "Together these used 9.5 vCPU-minutes."]}}